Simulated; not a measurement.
{"formula": "MgSnSb2", "space_group": "I-42d", "property": "phonon spectrum", "method": {"name": "harmonic phonons by finite displacements in r²SCAN+rVV10", "program": "The DFT code for the forces and phonopy 4.13 for the dynamical matrices, with our own scripts for the force constants, their interpolation and the sums", "known_error": "In our tests of r²SCAN on insulators without moments, the highest optical frequency at Γ, without any longitudinal shift, was typically 1.3% from the measured one (91 crystals) and the entropy at 298 K 1.2% (62), with nine in ten within about 6 and 4%, but one soft polar mode was 30% too low. Those tests had phonopy's usual interpolation, and not this one, which hasn't been tested against measurement. It's least sure for the softest sound waves, which it can make too stiff or too soft, and so for the displacements, above all in layers, chains or molecules."}, "notes": ["The force constants are from frozen waves at 4 distinct wavevectors, on a superlattice that is at least 13 Å across.", "The LO–TO splitting is from Born charges and ε∞ found by perturbation theory with r²SCAN.", "The optical frequencies at Γ are without the shift of the longitudinal modes.", "The sums over the modes are given whether or not the crystal survives to each temperature, and leave out anharmonicity and thermal expansion.", "An instability between the calculated wavevectors could be missed, as could a weak one to a uniform strain.", "The Debye temperature is that of a Debye spectrum with the same mean frequency, and can lie far from the usual one, which rests on the sound waves.", "Wavevectors q are in the reciprocal axes of the conventional cell.", "The values leave out spin–orbit coupling.", "The remaining notes are on the crystal's structure and ground state.", "Without spin–orbit coupling, a narrow gap in r²SCAN+rVV10 of a compound of Sb, Te, Hg or Tl can be too wide as well as too narrow.", "With spin–orbit coupling a gap in r²SCAN+rVV10 is usually too narrow, so it needn't be nearer the real one than the gap without."], "values": {"has_imaginary_modes": false, "highest_frequency_cm-1": 266, "optical_frequencies_at_gamma_cm-1": [43, 43, 65, 66, 66, 70, 122, 129, 137, 170, 170, 172, 181, 181, 181, 244, 244, 256, 256, 258, 259], "highest_longitudinal_frequency_at_gamma_cm-1": 266, "frequencies_at_zone_boundary_cm-1": {"q = (1/2, 1/2, 0)": [33, 33, 34, 34, 46, 46, 65, 65, 108, 108, 131, 131, 173, 173, 179, 179, 182, 182, 250, 250, 252, 252, 260, 260], "q = (1/2, 0, 1/2)": [35, 44, 48, 53, 54, 60, 68, 74, 84, 101, 115, 128, 166, 172, 178, 181, 184, 185, 246, 249, 250, 252, 254, 258], "q = (0, 0, 1)": [38, 38, 42, 42, 45, 45, 49, 49, 87, 87, 139, 139, 180, 180, 180, 180, 180, 180, 248, 248, 255, 255, 262, 262]}, "dispersion_cm-1": {"(ζ, 0, 0)": {"ζ = 0": [0, 0, 0, 43, 43, 65, 66, 66, 70, 122, 129, 137, 170, 170, 172, 181, 181, 184, 244, 246, 256, 258, 259, 266], "ζ = 1/4*": [25, 25, 39, 50, 51, 54, 61, 71, 75, 116, 124, 133, 168, 171, 173, 180, 183, 184, 246, 248, 253, 253, 256, 264], "ζ = 1/2*": [40, 41, 42, 46, 60, 61, 68, 74, 85, 103, 113, 128, 167, 173, 177, 181, 183, 185, 248, 248, 251, 251, 254, 259], "ζ = 3/4*": [40, 42, 43, 47, 49, 53, 56, 60, 91, 92, 126, 134, 174, 177, 181, 181, 182, 183, 249, 250, 252, 256, 256, 257], "ζ = 1": [38, 38, 42, 42, 45, 45, 49, 49, 87, 87, 139, 139, 180, 180, 180, 180, 180, 180, 248, 248, 255, 255, 262, 262]}, "(ζ, ζ, 0)": {"ζ = 0": [0, 0, 0, 43, 43, 65, 66, 66, 70, 122, 129, 137, 170, 170, 172, 181, 181, 184, 244, 246, 256, 258, 259, 266], "ζ = 1/8*": [14, 19, 32, 44, 49, 58, 60, 71, 73, 120, 127, 135, 169, 171, 172, 180, 182, 185, 245, 246, 255, 256, 257, 265], "ζ = 1/4*": [25, 36, 45, 48, 50, 53, 59, 75, 75, 117, 126, 131, 167, 173, 175, 180, 183, 185, 247, 248, 253, 255, 255, 260], "ζ = 3/8*": [31, 38, 42, 44, 47, 48, 55, 72, 92, 116, 129, 130, 169, 174, 177, 181, 183, 183, 248, 250, 254, 254, 257, 258], "ζ = 1/2": [33, 33, 34, 34, 46, 46, 65, 65, 108, 108, 131, 131, 173, 173, 179, 179, 182, 182, 250, 250, 252, 252, 260, 260]}, "(0, 0, ζ)": {"ζ = 0": [0, 0, 0, 43, 43, 66, 66, 66, 70, 122, 129, 137, 170, 170, 172, 181, 181, 183, 244, 244, 256, 256, 259, 266], "ζ = 1/4*": [13, 13, 23, 43, 43, 62, 62, 64, 67, 123, 131, 134, 171, 171, 173, 181, 181, 183, 244, 244, 255, 255, 259, 266], "ζ = 1/2*": [25, 25, 44, 44, 44, 55, 55, 59, 60, 118, 134, 134, 175, 175, 175, 181, 181, 182, 246, 246, 255, 255, 259, 264], "ζ = 3/4*": [34, 34, 43, 43, 48, 48, 50, 53, 69, 104, 137, 138, 178, 178, 178, 181, 181, 181, 248, 248, 255, 255, 260, 263], "ζ = 1": [38, 38, 42, 42, 45, 45, 49, 49, 87, 87, 139, 139, 180, 180, 180, 180, 180, 180, 248, 248, 255, 255, 262, 262]}}, "density_of_states": {"bin_width_cm-1": 20, "percent_of_modes": [0, 8, 19, 8, 2, 6, 7, 0, 13, 12, 0, 0, 24, 1]}, "mean_frequency_cm-1": 143, "mean_frequency_by_element_cm-1": {"Mg": 226, "Sn": 125, "Sb": 110}, "debye_temperature_of_the_mean_frequency_K": 274, "widest_gap_cm-1": 59, "branch_groups": [{"branches": 12, "range_cm-1": [0, 139], "kinetic_energy_percent": {"Sb": 72, "Sn": 22}}, {"branches": 6, "range_cm-1": [166, 185], "kinetic_energy_percent": {"Sn": 56, "Sb": 42}}, {"branches": 6, "range_cm-1": [244, 266], "kinetic_energy_percent": {"Mg": 85, "Sb": 14}}], "zero_point_energy_meV_per_atom": 26.6, "vibrational_free_energy_meV_per_atom": {"50 K": 25, "100 K": 19, "200 K": -7, "298 K": -43, "600 K": -198, "1000 K": -464}, "vibrational_entropy_J_per_K_mol_atoms": {"50 K": 7.5, "100 K": 17.0, "200 K": 31.0, "298 K": 40.2, "600 K": 57.2, "1000 K": 69.8}, "isochoric_heat_capacity_J_per_K_mol_atoms": {"50 K": 10.1, "100 K": 17.3, "200 K": 22.4, "298 K": 23.7, "600 K": 24.6, "1000 K": 24.8}, "isochoric_specific_heat_at_298_K_J_per_g_K": 0.245, "mean_on_site_force_constant_N_per_m": {"Mg": 80, "Sn": 137, "Sb": 117}, "rms_displacement_along_one_axis_at_298_K_Å": {"Mg": 0.143, "Sn": 0.123, "Sb": 0.125}, "rms_displacement_along_one_axis_at_0_K_Å": {"Mg": 0.064, "Sn": 0.042, "Sb": 0.043}, "rms_displacement_by_axis_at_298_K_Å": {"Mg": {"c": 0.145, "perpendicular to c": 0.141}, "Sn": {"c": 0.117, "perpendicular to c": 0.126}, "Sb": {"c": 0.126, "perpendicular to c": 0.124}}}, "structure": {"cell": {"a": 6.538, "c": 12.842}, "sites": [["Mg", "4a", 0, 0, 0], ["Sn", "4b", 0, 0, 0.5], ["Sb", "8d", 0.249, 0.25, 0.125]], "relaxed_in": "r²SCAN+rVV10", "starting_structure": "a calculated one, made by putting other elements into a structure from the Materials Project or the Crystallography Open Database and relaxing it with the learned potential PET-OMat"}, "ground_state": {"method": "r²SCAN+rVV10", "program": "dft", "energy_above_hull_meV_per_atom": 22, "magnetic_order": "none"}, "notes_on_the_results": {"notes": ["For the interpolation, each force constant, apart from the dipoles' part, which is summed by Ewald's method, is shared among its pair's periodic images, with weights that fall as the seventh power of their distance, and the shares are then adjusted to meet Born and Huang's conditions of rotational invariance and zero stress. That leaves the modes at the superlattice's own wavevectors as they were calculated.", "The zone's boundary is listed only where a wave doubles the cell. The softest mode there has 63% of its kinetic energy on Sb and 31% on Sn.", "The dispersion's lines are in the reciprocal axes of the conventional cell, and run from Γ up to the wave that doubles the primitive cell. A point with * is interpolated, which is least sure for the lowest branches, and can make a real mode imaginary, or an imaginary one real. At ζ = 0 the longitudinal modes have their shift for that direction."]}, "run_times": {"this_property": ["r²SCAN+rVV10 single point (8 atoms, 256 k-points): 23 s on 4 vCPUs (AMD EPYC).", "r²SCAN+rVV10 single point, 31 runs: from 16 s (8 atoms, 256 k-points) to 57 s (16 atoms, 128 k-points) on 16 vCPUs (AMD EPYC), summing to 18 min.", "r²SCAN DFPT permittivity and Born charges with their ground state (8 atoms, 75 k-points, further k-points of its own for the field's response): 1.8 min on 4 vCPUs (Intel Xeon 6975P-C).", "phonopy, phonon spectrum and thermal properties from given force constants (8 atoms): 2 s on 4 vCPUs (AMD EPYC).", "phonopy, phonon spectrum and thermal properties from given force constants (8 atoms): 3 s on 1 vCPU (Intel Xeon).", "phonopy, phonon density of states from given force constants (8 atoms): 1 s on 1 vCPU (Intel Xeon).", "phonopy, phonon dispersion from given force constants (8 atoms): 1 s on 1 vCPU (Intel Xeon).", "Together these used 5.0 vCPU-hours."]}}